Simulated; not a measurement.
{"formula": "K2V3O8", "space_group": "P4bm", "property": "relaxed structure and formation energy", "method": {"name": "r²SCAN+U (U = 1 eV on V)", "program": "dft", "known_error": "On oxides and halides with a U in our tests, it missed measured formation enthalpies by 0.03 eV per atom and volumes by 1% on average. Its competing phases and elements may have used any of our builds. Put on one zero, their energies agreed within 0.13 meV per atom in nine of ten, but about one magnetic run in fifty ended in another state."}, "notes": ["A learned potential took the relaxation's first steps, and DFT finished it. No distortion of lower symmetry was looked for, except any that an order of spins or orbitals brings, so the crystal may be unstable against one.", "The hull is built from a list of measured and predicted phases of these elements, in the same method. Most of those were relaxed by a learned potential and then loosely by DFT, which in a few left the potential's cell as it was.", "The energies of the metals with a U, and of O₂, F₂ and Cl₂, each have a shift that is fitted to measured formation enthalpies.", "A label such as V1 counts that element's sites, in the structure's order.", "The formation energy is relative to bcc K, V's fitted energy and O₂'s fitted energy.", "Our list of phases has no other structure of this formula, so none was compared.", "In our tests on six oxides and oxyhalides of Ti or V with one d electron, the gap in r²SCAN with a U was 0.1 to 0.7 eV too narrow in three, but about 0.8 too wide in the three whose measured gaps are only 0.1 to 0.2 eV.", "r²SCAN+U can choose the wrong magnetic order, or give one to a crystal that really has none.", "A U can give moments to a compound with one d electron that really has none, as it does the metal SrVO₃, and VO₂, whose ions really pair."], "caution": "Some of these results are doubtful; see the notes after them.", "values": {"formation_energy_eV_per_atom": -2.456, "energy_above_hull_meV_per_atom": 0, "band_gap_eV": 1.68, "gap_is_direct": true, "least_direct_gap_eV": 1.68, "density_g_per_cm3": 2.87, "volume_Å3_per_atom": 15.99, "magnetic_order": "ferromagnetic", "kind_of_order_is_decided_in_this_method": false, "net_moment_μB_per_formula_unit": 1.0, "dimensions_of_bonding": 3, "is_polar": true, "nearest_neighbours_Å": {"V–O": 1.6, "K–O": 2.77}, "neighbours": {"K": "10 O at 2.77 to 3.52 Å and 1 V at 3.50 Å [3 more O at 4.05 Å]", "V1": "5 O (1 at 1.60 and 4 at 1.95 Å) [VO₅ square pyramid]", "V2": "4 O (1 at 1.63, 2 at 1.71 and 1 at 1.80 Å) [VO₄ tetrahedron, uneven bonds]", "O1": "1 V at 1.60 Å and 4 K at 3.52 Å", "O2": "2 V at 1.80 Å (138° apart) and 2 K at 2.80 Å", "O3": "1 V at 1.63 Å and 3 K (1 at 2.77 and 2 at 2.93 Å)", "O4": "2 V at 1.71 and 1.95 Å (141° apart) and 2 K at 2.87 and 3.18 Å"}, "shortest_distances_of_other_pairs_Å": {"V–V": 3.37}, "lowest_mixture_of_other_formulas": [{"formula": "KV2O5", "space_group": "Pmmn", "share_of_atoms": 0.615, "formation_energy_eV_per_atom": -2.448, "structure_is_by_analogy": true}, {"formula": "KVO3", "space_group": "Pbcm", "share_of_atoms": 0.385, "formation_energy_eV_per_atom": -2.426, "structure_is_from": "the Materials Project"}], "energy_above_that_mixture_meV_per_atom": -16}, "measured": ["The measured magnetic order is antiferromagnetic, with nearest neighbours alternating within the layers, by neutron scattering, at low temperature (quoted by Rai et al., arXiv:cond-mat/0512506, 2005).", "The measured Néel temperature is 4 K (quoted by Rai et al., arXiv:cond-mat/0512506, 2005).", "The measured direction of the moments is along c, by neutron diffraction (quoted by Takeda et al., arXiv:1904.00909, 2019).", "The measured Weiss temperature is −17 K, along c, from the ⁵¹V NMR shift, on a single crystal (Takeda et al., arXiv:1904.00909, 2019).", "The measured highest Raman-active phonon that isn't an LO mode is 972 cm⁻¹, by Raman scattering, on a single crystal (Choi et al., arXiv:1204.6210, 2012).", "A real order can be non-collinear, or repeat over a longer distance than any of the few arrangements that are calculated.", "Measured: optical gap 0.5 eV (in the basal plane, ab-plane reflectance with Kramers-Kronig analysis)."], "structure": {"cell": {"a": 8.872, "c": 5.282}, "sites": [["K", "4c", 0.1691, 0.6691, 0], ["V", "2a", 0, 0, 0.461], ["V", "4c", 0.3659, 0.8659, 0.4685], ["O", "2a", 0, 0, 0.7639], ["O", "2b", 0.5, 0, 0.3465], ["O", "4c", 0.3693, 0.8693, 0.7777], ["O", "8d", 0.0866, 0.1921, 0.3533]], "relaxed_in": "r²SCAN+U (U = 1 eV on V)", "before_relaxation": {"source": "a calculated one from the Materials Project", "space_group": "P4bm", "cell": {"a": 8.879, "c": 5.253}, "sites": [["K", "4c", 0.1684, 0.6684, 0], ["V", "2a", 0, 0, 0.459], ["V", "4c", 0.3656, 0.8656, 0.4701], ["O", "2a", 0, 0, 0.767], ["O", "2b", 0.5, 0, 0.3479], ["O", "4c", 0.3689, 0.8689, 0.7837], ["O", "8d", 0.0863, 0.1911, 0.3531]]}}, "notes_on_the_results": {"notes": ["The lowest orders that were compared lie within 1 meV per magnetic atom of each other, so in this method the crystal would order only below about 10 K, if at all, unless other pairs of spins couple more strongly.", "Through its 5 O, V1 shares corners with 4 V (V–O–V 141°). Through its 4 O, V2 shares corners with 3 V (V–O–V 138 to 141°). That count leaves out K.", "The relaxed crystal is itself among the listed phases, one from the Materials Project, and the Materials Project or the COD lists a sample in its space group.", "The magnetic order is undecided, since the lowest states are too close to rank with confidence.", "Occupations of the d shells' natural orbitals, out of 1 for each spin, with U = 1 eV on V: V1, majority 0.93, 0.37, 0.29 × 2, 0.24 and minority 0.32, 0.24 × 3, 0.09; V2, majority 0.38, 0.34 × 2, 0.31 × 2 and minority 0.37, 0.34, 0.32, 0.29 × 2.", "The electrons with a U may settle in several states, and this is the lowest that a search found in this cell.", "The band gap is direct, at Γ. Both edges of the gap belong to the majority spin."]}, "run_times": {"relaxation_and_ground_state": ["The learned potential PET-OMat, first guess at the structure, which DFT may not use (26 atoms): 13 s on 4 vCPUs (Intel Xeon).", "r²SCAN+U single point, 8 runs (26 atoms): from 16 s (16 k-points, spin-polarised, light settings) to 38 s (32 k-points, spin-polarised, light settings) on 4 vCPUs, summing to 3.2 min.", "r²SCAN+U single point, 7 runs (spin-polarised): from 14 s (26 atoms, 90 k-points) to 50 s (52 atoms, 64 k-points) on 16 vCPUs (AMD EPYC), summing to 3.3 min.", "r²SCAN+U single point (52 atoms, 64 k-points, spin-polarised): 4 s on one H100 GPU.", "r²SCAN+U search for the lowest filling of the orbitals, 2 runs (26 atoms, 8 k-points, spin-polarised, light settings): 20 to 22 s each on 4 vCPUs (Intel Xeon).", "r²SCAN+U relaxation (26 atoms, 24 k-points, spin-polarised, 7 steps): 1.7 min on 4 vCPUs (Intel Xeon Platinum 8488C).", "r²SCAN+U single point with band energies, 2 runs (26 atoms, 128 k-points, spin-polarised): 19 s (bands at 11 k-points) and 23 s (bands at 24 k-points) on 16 vCPUs (AMD EPYC).", "Together these used 88 vCPU-minutes and 4 s of an H100."]}}